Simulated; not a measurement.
{"formula": "Na2CoCl4", "space_group": "Pnma", "property": "band gap and magnetic moments under pressure", "method": {"name": "r²SCAN+U (U = 2.3 eV on Co), from cells of slightly less and more volume with the shape and atoms relaxed, at 0 K", "program": "dft", "known_error": "In our tests of r²SCAN on nine mostly stiff crystals without moments, the gap's dE/d ln V was on average 1.0 eV from the measured one and its dE/dP 7 meV per GPa, though a soft crystal's error per GPa can be many times that, and those tests say nothing of a magnet's slopes."}, "notes": ["The remaining notes are on the crystal's structure and ground state.", "In our tests on five chlorides and bromides, the gap in r²SCAN with a U was up to 1.5 eV too narrow.", "r²SCAN+U can choose the wrong magnetic order, or give one to a crystal that really has none."], "caution": "Some of these results are doubtful; see the notes after them.", "values": {"gap_slope_with_pressure_meV_per_GPa": -34.7, "gap_slope_with_log_volume_eV": 0.65, "least_direct_gap_slope_with_log_volume_eV": 0.65, "log_moment_slope_with_log_volume": 0.0, "hydrostatic_bulk_modulus_GPa": 18.8}, "structure": {"cell": {"a": 13.681, "b": 8.031, "c": 6.403}, "sites": [["Na", "4a", 0, 0, 0], ["Na", "4c", 0.2308, 0.25, 0.4912], ["Co", "4c", 0.4089, 0.25, 0.9102], ["Cl", "4c", 0.0631, 0.25, 0.7321], ["Cl", "4c", 0.4089, 0.25, 0.2646], ["Cl", "8d", 0.1658, 0.5247, 0.2598]], "relaxed_in": "r²SCAN+U (U = 2.3 eV on Co)", "starting_structure": "a calculated one from the Materials Project"}, "ground_state": {"method": "r²SCAN+U", "program": "dft", "energy_above_hull_meV_per_atom": 6, "band_gap_eV": 3.68, "magnetic_order": "antiferromagnetic", "kind_of_order_is_decided_in_this_method": false}, "notes_on_the_results": {"notes": ["With 2% less and more volume (steps of 0.02 in ln V), and the shape and atoms relaxed, in the same magnetic order, the pressure changes by +0.39 and −0.36 GPa, which is a bulk modulus of 18.8 GPa. Each 1% of volume changes a by 0.45%, b by 0.40% and c by 0.16%.", "The r²SCAN+U gap changes by −13 meV when squeezed and by +13 meV when stretched, so dE/d ln V is 0.65 eV and dE/dP is −34.7 meV per GPa.", "The gap stays direct, so the least direct gap has nearly the same slope.", "The integral of the spin density's size, which is 0.43 μB per atom, changes by −0.01% when squeezed and by +0.01% when stretched, so d ln m/d ln V is 0.00.", "A slope of under 1 eV in the volume is within the method's error, so even its sign is unsure.", "The remaining notes are on the crystal's structure and ground state.", "The magnetic order is undecided, since the lowest states are too close to rank with confidence.", "The gap depends on the order: in r²SCAN+U and on the same k-points, another state, with a net moment of 3.0 μB per formula unit, has a gap that is 0.11 eV narrower."]}, "run_times": {"this_property": ["r²SCAN+U relaxation in a fixed cell, 6 runs (28 atoms, 60 k-points, spin-polarised): from 55 s (2 steps) to 2.0 min (4 steps) on 16 vCPUs, summing to 9.2 min.", "r²SCAN+U single point with band energies, 3 runs (28 atoms, 60 k-points, bands at 33 k-points, spin-polarised): 63 to 90 s each on 16 vCPUs (Intel Xeon), summing to 4.0 min.", "Together these used 3.5 vCPU-hours."]}}